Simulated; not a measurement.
{"formula": "La4Al2O9", "space_group": "P2_1/c", "property": "point defect", "of": {"defect": "O vacancy", "site": ["O", "4e", 0.4252, 0, 0.1064]}, "method": {"name": "r²SCAN supercell at one k-point, searched from several starting structures in PBEsol, corrected for its size, and set against HSE06's band edges", "program": "VASP 6.6.1, with our DFT code for the band edges and the permittivity, and pydefect 0.10.1 for the correction", "known_error": "Seven anion vacancies' levels were 0.6 eV from measured ones on average; formation energies were 0.5 eV off for Schottky and Frenkel pairs, nearly all in halides, and a like calculation of neutral oxygen vacancies was 0.8 eV off."}, "notes": ["Charges from +2 to 0 were calculated, in a supercell of 120 atoms whose images lie 11.5 Å apart. There, at one mean-value k-point, away from Γ, VASP relaxed seven defect structures with PBEsol, and then, with r²SCAN, the best at each charge that the defect held. A relaxation stops, often at its first step in the second functional, once it is predicted to gain under 4 meV more in the first or 8 meV in the second, and that gain is counted. One that runs out of steps may have up to 50 meV left. The size correction (after Kumagai and Oba) uses a static permittivity of 13.2 to 17.8 by axis. Of three sites it is on the one that is lowest at a charge of +2, by 1.25 and 1.37 eV in PBEsol. Its other charges were started only there, and on another site its levels may differ. Of the nine sites that O has, only three were calculated.", "The remaining notes are on the crystal's structure and ground state.", "The gap in r²SCAN is typically 20 to 30% too narrow, by our tests."], "caution": "Some of these results are doubtful; see the notes after them.", "values": {"host_band_gap_eV": 5.71, "stable_charges": [2, 1, 0], "further_charges_may_be_stable": true, "transition_levels": [{"charges": "+2/+1", "above_valence_band_eV": 3.55, "below_conduction_band_eV": 2.17}, {"charges": "+1/0", "above_valence_band_eV": 4.8, "below_conduction_band_eV": 0.92}], "formation_energy_with_fermi_level_at_valence_band_top_eV": {"+2": -6.88, "+1": -3.33, "0": 1.47}, "formation_energy_with_fermi_level_in_mid_gap_eV": -1.16, "growth_for_these_energies": {"favours_the_defect": "most", "chemical_potentials_from_elements_at_0_K_eV": {"O": -5.63}, "in_equilibrium_with": ["the phases into which the crystal would decompose, in its place", "solid La₂O₃ from the Materials Project", "solid LaAlO₃ from the Materials Project", "solid LaAl₂ from the Materials Project"]}, "opposite_growth": {"chemical_potentials_from_elements_at_0_K_eV": {"O": -1.1}, "in_equilibrium_with": ["the phases into which the crystal would decompose, in its place", "O₂ gas at 1000 K and 1 bar"], "adds_to_formation_energy_eV": 4.53}, "unpaired_electrons": {"+2": 0, "+1": 1, "0": 0}, "capture_of_a_carrier": {"charge_before": 1, "captures": "hole", "zero_phonon_line_eV": 3.55, "relaxation_energy_eV": 0.89, "mean_phonon_energy_meV": 47, "huang_rhys_factor": 18.9, "classical_barrier_to_nonradiative_capture_eV": 1.99, "emission_peak_if_radiative_eV": 2.66, "emission_width_at_300_K_eV": 0.57}}, "structure": {"cell": {"a": 7.946, "b": 11.087, "c": 11.449, "beta": 109.82}, "sites": [["La", "4e", 0.0246, 0.0943, 0.2922], ["La", "4e", 0.1667, 0.6256, 0.5737], ["La", "4e", 0.3369, 0.1262, 0.9173], ["La", "4e", 0.4721, 0.5811, 0.188], ["Al", "4e", 0.1503, 0.1937, 0.6229], ["Al", "4e", 0.2721, 0.6957, 0.8689], ["O", "4e", 0.0633, 0.7392, 0.8778], ["O", "4e", 0.0703, 0.0079, 0.8981], ["O", "4e", 0.1374, 0.2284, 0.4708], ["O", "4e", 0.2029, 0.0445, 0.6748], ["O", "4e", 0.2694, 0.7172, 0.2388], ["O", "4e", 0.281, 0.2156, 0.2471], ["O", "4e", 0.279, 0.5443, 0.8268], ["O", "4e", 0.4146, 0.7336, 0.0172], ["O", "4e", 0.4252, 0, 0.1064]], "relaxed_in": "r²SCAN", "starting_structure": "a calculated one from the Materials Project"}, "ground_state": {"method": "r²SCAN", "program": "our DFT code", "energy_above_hull_meV_per_atom": 12, "magnetic_order": "none"}, "notes_on_the_results": {"notes": ["Aligned by the mean electrostatic potential, HSE06's valence-band top lies 0.71 eV below r²SCAN's, and its conduction-band bottom 0.25 eV above r²SCAN's, whose gap is 4.76 eV with the supercell's settings. Unless it is said below, a deep level stays put while those edges move, so its depth changes by that edge's shift.", "At a charge of +2, its 4 nearest La (at first 2.39 to 2.47 Å away) move about 0.25 Å outwards. At a charge of +1, with one unpaired electron and 84% of the atoms' spin on four La, its 4 nearest La (at first 2.39 to 2.47 Å away) move about 0.15 Å outwards. At a charge of 0, its 4 nearest La (at first 2.39 to 2.47 Å away) move about 0.1 Å outwards.", "These energies put the crystal 12 meV per atom above its competing phases of other formulas, which is within the functional's error, so it is taken as level with them, which narrows the chemical potentials' range or fixes them.", "At a charge of +1 the defect can capture a hole from the valence-band top, which frees 3.55 eV. The atoms then move, by 3.1 amu^½ Å in mass-weighted distance, and give 0.89 eV to phonons, so the emission peaks at 2.66 eV. Of that relaxation, 0.33 eV is the correction for the cell's size, mostly for the ions' polarisation beyond it. The motion and its forces are only those within the cell. By the forces that set off that motion, the phonons' mean energy is 47 meV, and so the Huang–Rhys factor is 19. That makes the band 0.48 eV wide at half its height in the cold, and 0.57 eV at 300 K. The two states' parabolas cross 2.0 eV up, which is the classical barrier to capture without light. Any error in HSE06's gap passes into these energies. Stiff modes rule the phonons' mean energy, so the Huang–Rhys factor is a lower bound. The hole is taken from its band's edge, though by this method it first traps itself in this crystal, by 0.65 eV, which would lower the zero-phonon line by as much. In our tests in GaN, this method's emission peaks were 0.15 to 0.9 eV too low.", "Much of the conduction-band bottom lies on La, whose 4f levels r²SCAN misplaces, so the defect's levels are less sure than usual. No run was made at a negative charge, since the search stops where PBEsol shows no level of the defect's own for more electrons, so such a state isn't ruled out.", "O₂ is taken as no richer than at 1000 K and 1 bar, and all else is at 0 K. With the Fermi level less than 3.44 eV above the valence-band top its energy is below zero, so it would form until it had pushed the Fermi level back.", "HSE06 often makes so wide a gap too narrow, by a few tenths of an eV or, in the widest, by over 2 eV, so levels may lie further from one edge or both than is given, and one just inside the true gap may be missed. The edges' error also passes into the formation energies of charged states, and of those with a shallow or localised carrier."]}, "run_times": {"this_property": ["Our DFT code, r²SCAN single point (60 atoms, 12 k-points): 15 s on 16 vCPUs (AMD EPYC).", "Our DFT code, HSE06 single point with band energies (60 atoms, 6 k-points, bands at 1 k-point): 7.9 min on 32 vCPUs (AMD EPYC).", "Our DFT code, r²SCAN single point with band energies (60 atoms, 24 k-points, bands at 4 k-points): 22 s on 16 vCPUs (AMD EPYC).", "Our DFT code, r²SCAN DFPT Γ-point phonons, permittivity and Born charges with their ground state (60 atoms, 12 k-points, further k-points of its own for the field's response): 6.8 min on 16 vCPUs (AMD EPYC).", "pydefect, finite-size charge corrections, 9 runs: 2 to 4 s each on 4 vCPUs (AMD EPYC), summing to 27 s.", "Its runs, timed or not, include those on the perfect crystal, and any on an element, but not those behind its hull of competing phases."]}}